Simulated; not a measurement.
{"formula": "LaCuS2", "space_group": "P2_1/c", "property": "point defect", "of": {"defect": "interstitial H"}, "method": {"name": "HSE06 supercell at one k-point, with the atoms held where r²SCAN left them after a search in PBEsol, and corrected for its size", "program": "VASP 6.6.1, with our DFT code for the band gap and the permittivities, and pydefect 0.10.1 for the correction", "known_error": "Hydrogen's levels were 0.09 eV from measured ones on average in eight semiconductors."}, "notes": ["Charges from +1 to −1 were calculated, in a supercell of 48 atoms whose images lie 9.9 Å apart. There, at one mean-value k-point, away from Γ, VASP relaxed 13 defect structures with PBEsol, and then, with r²SCAN, the best at each charge that the defect held. A relaxation stops, often at its first step in the second functional, once it is predicted to gain under 4 meV more in the first or 8 meV in the second, and that gain is counted. One that runs out of steps may have up to 50 meV left. The size correction (after Kumagai and Oba) uses a static permittivity of 16.2 to 20.0 by axis.", "Only its likeliest places were calculated, so a lower one may have been missed. Only the nearest neighbours are listed, so longer bonds may be left out.", "The remaining notes are on the crystal's structure and ground state.", "A real form can lie above another if it is made at high pressure or temperature. DFT can also misrank two forms, as r²SCAN puts rutile above anatase, and hcp Co above bcc.", "r²SCAN puts Cu's and Ag's filled d levels too high, so such a compound's gap is typically 0.6 to 1.1 eV too narrow, and can close."], "caution": "Some of these results are doubtful; see the notes after them.", "structure": {"cell": {"a": 6.618, "b": 7.311, "c": 6.929, "beta": 98.05}, "sites": [["La", "4e", 0.1898, 0.0534, 0.301], ["Cu", "4e", 0.4258, 0.6608, 0.4496], ["S", "4e", 0.092, 0.7261, 0.4984], ["S", "4e", 0.4156, 0.1173, 0.725]], "relaxed_in": "r²SCAN", "starting_structure": "a measured one from the Crystallography Open Database"}, "values": {"host_band_gap_eV": 2.19, "stable_charges": [1, -1], "transition_levels": [{"charges": "+1/-1", "above_valence_band_eV": 1.2, "below_conduction_band_eV": 0.99}]}, "ground_state": {"method": "r²SCAN", "program": "our DFT code", "energy_above_hull_meV_per_atom": 12, "magnetic_order": "none"}, "notes_on_the_results": {"notes": ["VASP then ran HSE06 on four of the defect's structures and on the perfect cell, with the atoms held. Those are the states that were stable in r²SCAN or might become so, and the hybrid hasn't tested any other charge. The valence-band top is the perfect cell's highest level, moved by r²SCAN's step from its k-point to the true top, and the gap of 2.2 eV is HSE06's by our DFT code.", "As the Fermi level rises through the gap, the defect's charge goes from +1 to −1. (+1/−1) lies 1.20 eV above the valence-band top and 0.99 eV below the conduction-band bottom. It takes more than one electron at once (negative U), and there the charge 0 lies 0.37 eV higher.", "Counting from the valence-band top, the study from r²SCAN's energies, in the same gap, has (+1/−1) at 1.06 eV.", "At a charge of +1, it has 1 S at 1.37 Å. At a charge of −1, it has 2 Cu at 1.62 to 1.67 Å and 1 La at 2.31 Å.", "Much of the conduction-band bottom lies on La, whose 4f levels r²SCAN misplaces, so the defect's levels are less sure than usual.", "The remaining notes are on the crystal's structure and ground state.", "The crystal lies 12 meV per atom above another structure of this formula, one from our own calculations in space group Pnma."]}, "run_times": {"this_property": ["Our DFT code, r²SCAN single point (16 atoms, 36 k-points): 17 s on 4 vCPUs (AMD EPYC).", "Our DFT code, HSE06 single point (16 atoms, 36 k-points): 2.6 min on 16 vCPUs (AMD EPYC).", "Our DFT code, r²SCAN single point with band energies (16 atoms, 60 k-points, bands at 4 k-points): 18 s on 4 vCPUs (AMD EPYC).", "Our DFT code, r²SCAN DFPT Γ-point phonons, permittivity and Born charges with their ground state (16 atoms, 48 k-points, 5×5×5 k-mesh for the density and further k-points of its own for the field's response): 2.1 min on 16 vCPUs (AMD EPYC).", "pydefect, finite-size charge corrections, 21 runs: 2 to 3 s each on 4 vCPUs, summing to 45 s.", "Its runs, timed or not, include those on the perfect crystal, and the semilocal search for the defect's structures."]}}